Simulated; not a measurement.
{"formula": "Sr4AuO6", "space_group": "R-3c", "property": "electric field gradients and quadrupole couplings", "method": {"name": "r²SCAN", "program": "dft", "known_error": "In our tests on 74 crystals, none a known magnet or with a U, 83 quadrupole couplings lay typically 10% from the measured ones, but small ones can be far off, and in four salts with nearly degenerate d orbitals Fe's Mössbauer splittings were mostly 1.6 to 3 times too large."}, "notes": ["The gradients are for atoms at rest. Vzz is the tensor's principal value of largest size. A coupling is the size of eQVzz/h, for the isotope's tabulated quadrupole moment Q (Stone, IAEA, INDC(NDS)-0833, 2021). A site's number counts its element's sites in the structure's order. The gradients are calculated with harder PAW data than usual, which can change the gradients at elements other than Au by about a tenth.", "Spin–orbit coupling is left out, which can move the gradients at and beside Au. In our tests it moved some heavy elements' by next to nothing, and Bi's in Bi₂Se₃ by over half.", "The gradients are those of the magnetic state, whose order, uneven filling of the orbitals or slight distortion can give a site a gradient or an asymmetry that the structure's symmetry forbids. Where it makes a site's atoms differ, the largest is given. An NQR line leaves out the hyperfine field of that order, which would split it.", "The remaining notes are on the crystal's structure and ground state.", "Without a U, r²SCAN can turn an insulating oxide or halide with moments into a metal.", "r²SCAN can give a metal moments that are too large, or that the real one lacks, and can choose the wrong order."], "caution": "Some of these results are doubtful; see the notes after them.", "values": {"sites": {"Sr1": {"Vzz_1e21_V_per_m2": -14.0, "asymmetry": 0.0, "isotope": "87Sr", "quadrupole_coupling_size_MHz": 103, "highest_NQR_line_MHz": 17.2}, "Sr2": {"Vzz_1e21_V_per_m2": -6.3, "asymmetry": 0.03, "isotope": "87Sr", "quadrupole_coupling_size_MHz": 46.5, "highest_NQR_line_MHz": 7.75}, "O": {"Vzz_1e21_V_per_m2": 13.2, "asymmetry": 0.14, "isotope": "17O", "quadrupole_coupling_size_MHz": 8.15, "highest_NQR_line_MHz": 2.44}}}, "structure": {"cell": {"a": 9.84, "c": 12}, "sites": [["Sr", "6a", 0, 0, 0.25], ["Sr", "18e", 0.3695, 0, 0.25], ["Au", "6b", 0, 0, 0], ["O", "36f", 0.0315, 0.1913, 0.3967]], "relaxed_in": "r²SCAN", "starting_structure": "a calculated one from the Alexandria database"}, "ground_state": {"method": "r²SCAN", "program": "dft", "energy_above_hull_meV_per_atom": 102, "magnetic_order": "ferromagnetic", "kind_of_order_is_decided_in_this_method": false}, "notes_on_the_results": {"notes": ["By Löwdin's projections, Au's d orbitals hold 8.90 electrons, and dxy + dx²−y² − (dxz + dyz)/2 − dz² is +0.01, with z along the axis of Vzz. These counts move charge from anions to cations, so they compare only between sites with like neighbours, and to about 0.03 electron. A positive imbalance makes Vzz more positive, but uneven p orbitals, which aren't counted, often outweigh it.", "At Sr1, Sr2 and O, a coarser mesh of k-points may change the gradient by up to a quarter, or by 0.04 × 10²¹ V/m² where it is small.", "The remaining notes are on the crystal's structure and ground state.", "The magnetic order is undecided, since the lowest states are too close to rank with confidence.", "The Au ions lie on a symmetry axis and, by a rough count from the net moment, may have their d level partly filled. Uniform strains that split it led to no clearly lower state, but no run started from a Jahn–Teller distortion that alternates from ion to ion. So r²SCAN could have missed a gap that needs such a distortion, or an order of the orbitals or charges.", "The ground state's Fermi level lies about 0.3 eV above a gap of about 1.2 eV, with 2 electrons between them for every 22 atoms."]}, "run_times": {"this_property": ["r²SCAN single point with electric field gradients, 2 runs (22 atoms, spin-polarised, 800 eV cutoff): 87 s (256 k-points) and 2.3 min (9×9×9 k-mesh) on 16 vCPUs (AMD EPYC).", "r²SCAN single point (22 atoms, 256 k-points, spin-polarised): 42 s on 16 vCPUs (AMD EPYC).", "Together these used 71 vCPU-minutes."]}}